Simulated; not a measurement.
{"formula": "Zn2Mo3O8", "space_group": "P6_3mc", "property": "an insulator's quasiparticle gap, as photoemission measures it", "method": {"name": "G₀W₀, starting from the crystal as relaxed in r²SCAN+U (U = 2.7 eV on Mo)", "program": "dft", "settings": {"start": "PBE"}, "as_run": ["G₀W₀ from PBE, by the DFT code, on the structure that r²SCAN+U relaxed in the DFT code, with the screening's full dependence on frequency and without spin–orbit coupling or phonons."], "by_quantity": ["band gap, least direct gap: G₀W₀ from PBE"], "in_general": "One step of many-body perturbation theory corrects a starting functional's band edges for screened exchange and correlation. Excitons, phonons and spin–orbit coupling, which usually lower absorption edges, are left out. Started from r²SCAN it averaged 0.1 eV above 24 simple solids' measured gaps, and started from HSE06 0.3, scattering by 0.2. From r²SCAN, shallow filled d levels left gaps too narrow, by 1.4 eV in CuCl and 0.5 in ZnO, probably partly because our basis is incomplete. The DFT code calculates the quasiparticle levels. Our own scripts extrapolate them in plane waves and k-points, interpolate the corrections onto the crystal's denser bands, and for heavy atoms may estimate spin–orbit coupling from its effect in r²SCAN.", "caveats": ["One step of GW depends on its start. From PBE it usually leaves gaps too narrow, most with shallow filled d levels, or where it more than doubles PBE's gap."]}, "values": {"band_gap_by_G₀W₀_from_PBE_in_eV": 2.73, "least_direct_gap_by_G₀W₀_from_PBE_in_eV": 2.76, "excess_of_the_least_direct_gap_over_the_band_gap_by_G₀W₀_from_PBE_in_eV": 0.03}, "structure": {"cell": {"a": 5.773, "c": 9.91}, "sites": [["Zn", "2b", "1/3", "2/3", 0], ["Zn", "2b", "1/3", "2/3", 0.4318], ["Mo", "6c", 0.1454, 0.8546, 0.6982], ["O", "2a", 0, 0, 0.0554], ["O", "2b", "1/3", "2/3", 0.8039], ["O", "6c", 0.1669, 0.8331, 0.3146], ["O", "6c", 0.4882, 0.5118, 0.5831]], "relaxed_in": "r²SCAN+U (U = 2.7 eV on Mo)", "starting_structure": "a measured one from the Crystallography Open Database"}, "notes_on_the_results": {"notes": ["G₀W₀ from PBE, by the DFT code, on the structure that r²SCAN+U relaxed in the DFT code, with the screening's full dependence on frequency and without spin–orbit coupling or phonons.", "Band gap by G₀W₀: 2.73 eV, indirect, from H to M. The least direct gap is 2.76 eV, at M. Other k-points, in another valley or along a flat band, lie so near an edge in energy that whether the gap is direct is too close to tell. Taken at face value, the valence band is about as high at a point near k = (0.29, 0.29, 0) as at H, and the conduction band is 0.02 eV higher at L than at M. In r²SCAN+U the valence-band top is at M, where G₀W₀'s band is too near its own top to tell which is higher. Here k is in the reciprocal axes of the conventional cell.", "In PBE, G₀W₀'s two edge states lie 1.72 eV apart. With bare exact exchange in place of PBE's exchange and correlation they would lie 9.4 eV apart, so screening takes back 6.6 eV. The quasiparticles' weights Z are 0.75 at the top and 0.73 at the bottom.", "Convergence: 24 k-points, with the screening and the empty bands cut off at 100 eV, give an unconverged 2.71 eV. Extrapolating the mesh, from 8 and 24 points, changes that by −0.02 eV. Extrapolating the basis, by runs with harder PAW files and cutoffs of up to 260 eV on a coarser mesh, and by a remainder that is fitted to higher cutoffs in small cells, changes it by +0.04 eV. The numerical error is about ±0.06 eV, mostly from the basis."], "on_the_method": {"caveats": ["The numerical error is about ±0.06 eV, mostly from the basis."], "uncertainty_of_the_calculation": {"band gap": "0.06 eV"}}}, "run_times": {"this_calculation": ["G₀W₀@PBE quasiparticle energies with their ground state, 4 runs (26 atoms): from 1.8 min (4 k-points, 764 bands, 100 eV screening cutoff) to 12 min (4 k-points, 1,507 bands, 165 eV screening cutoff) on 4 vCPUs (AMD EPYC), summing to 23 min.", "G₀W₀@PBE quasiparticle energies with their ground state, 2 runs (26 atoms): 8.3 min (4 k-points, 2,853 bands, 260 eV screening cutoff) and 13 min (24 k-points, 764 bands, 100 eV screening cutoff) on 16 vCPUs (AMD EPYC).", "r²SCAN+U single point with band energies (26 atoms, 196 k-points, bands at 4 k-points): 35 s on 4 vCPUs (Intel Xeon 6975P-C).", "r²SCAN single point, 2 runs (26 atoms): 19 s (48 k-points) and 20 s (196 k-points) on 4 vCPUs.", "r²SCAN single point with band energies (26 atoms, 48 k-points, bands at 50 k-points): 18 s on 16 vCPUs (AMD EPYC).", "r²SCAN single point with band energies, 2 runs (26 atoms, 48 k-points): 16 s (bands at 5 k-points) and 24 s (bands at 24 k-points) on 4 vCPUs.", "r²SCAN+SOC single point with band energies (26 atoms, 48 k-points, with a search for the band edges over many further k-points): 26 s on 16 vCPUs (Intel Xeon).", "Together these used 7.5 vCPU-hours."]}}